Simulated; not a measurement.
{"formula": "NbON", "space_group": "P2_1/c", "property": "Bader charges", "method": {"name": "r²SCAN, with Bader's analysis of the density", "program": "our DFT code", "known_error": "In our tests on over 100 crystals, our DFT code's and VASP's mean charges of an element differed by 0.01 e in the median, and by about 0.3 e at most, in perchlorates, where our DFT code's match a calculation with all the electrons."}, "notes": ["A Bader charge is not an oxidation state: in a salt it's usually smaller, and in an alloy it also counts how the atoms share the space.", "Our own script averages the atoms' charges, and gives any maximum of the density on a bond between two like atoms of a non-metal or metalloid to those atoms.", "The remaining notes are on the crystal's structure and ground state.", "The gap in r²SCAN is typically 20 to 30% too narrow, by our tests."], "values": {"mean_charges_e": {"Nb": 2.67, "O": -1.2, "N": -1.47}, "mean_basin_volumes_Å3": {"Nb": 9.2, "O": 11.6, "N": 11.4}}, "structure": {"cell": {"a": 4.982, "b": 5.04, "c": 5.196, "beta": 99.71}, "sites": [["Nb", "4e", 0.2074, 0.0482, 0.2804], ["O", "4e", 0.4393, 0.1781, 0.6504], ["N", "4e", 0.0549, 0.745, 0.5252]], "relaxed_in": "r²SCAN", "starting_structure": "a measured one from the Crystallography Open Database"}, "ground_state": {"method": "r²SCAN", "program": "our DFT code", "energy_above_hull_meV_per_atom": 0, "magnetic_order": "none"}, "run_times": {"this_property": ["Our DFT code, r²SCAN single point with Bader charges (12 atoms, 280 k-points): 30 s on 4 vCPUs (AMD EPYC)."]}}